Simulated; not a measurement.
{"formula": "Sr2Au3Al4Sb", "space_group": "P-4m2", "property": "plasma frequency and Fermi velocity", "method": {"name": "r²SCAN", "program": "The DFT code and BoltzTraP2 26.3.1", "known_error": "In our tests on 28 metals, its plasma frequencies missed the measured ones by 13% in the median and were mostly too high, most of all in the magnets Fe and FeSn, at 1.7 and 2.6 times the measured."}, "notes": ["BoltzTraP2 interpolated the bands from 1507 irreducible k-points. The sums over the Fermi surface are at 300 K, without spin–orbit coupling. The plasma frequency is Drude's, unscreened. All electrons are taken to have one mean free path λ, which isn't calculated. Correlations that make electrons heavier are left out."], "values": {"plasma_frequency_eV": 4.22, "rms_fermi_velocity_1e5_m_per_s": 6.14, "resistivity_times_mean_free_path_1e-16_ohm_m2": 18.2, "lowest_plasma_frequency_eV": 2.47, "highest_plasma_frequency_eV": 4.86, "resistivity_times_mean_free_path_along_best_axis_1e-16_ohm_m2": 13.9, "resistivity_times_mean_free_path_along_worst_axis_1e-16_ohm_m2": 46.1}, "structure": {"cell": {"a": 4.528, "c": 10.797}, "sites": [["Sr", "2g", 0, 0.5, 0.2561], ["Au", "1a", 0, 0, 0], ["Au", "2g", 0, 0.5, 0.6223], ["Al", "1c", 0.5, 0.5, 0.5], ["Al", "1d", 0, 0, 0.5], ["Al", "2g", 0, 0.5, 0.8547], ["Sb", "1b", 0.5, 0.5, 0]], "relaxed_in": "r²SCAN", "starting_structure": "a calculated one from the Alexandria database"}, "ground_state": {"method": "r²SCAN", "program": "dft", "energy_above_hull_meV_per_atom": 127, "magnetic_order": "none"}, "notes_on_the_results": {"notes": ["The plasma frequency is 4.86 eV in the ab plane and 2.47 along c, with a root mean square of 4.22. On their own k-mesh, these sums have 0.40 states per eV and atom at the Fermi level.", "The resistivity times λ is 13.9 × 10⁻¹⁶ Ω m² in the ab plane and 46.1 along c, with a harmonic mean of 18.2."]}, "run_times": {"this_property": ["r²SCAN single point with band energies (10 atoms, 196 k-points, bands at 42 k-points): 29 s on 4 vCPUs (Intel Xeon).", "r²SCAN single point with band energies, 8 runs (10 atoms, 196 k-points): from 10 s (bands at 105 k-points) to 76 s (bands at 1,507 k-points) on 16 vCPUs, summing to 3.0 min.", "BoltzTraP2, band interpolation and Boltzmann transport, 5 runs (10 atoms, 5 bands): from 5 s (42 irreducible k-points) to 23 s (1,507 irreducible k-points) on 4 vCPUs (AMD EPYC), summing to 47 s.", "Together these used 53 vCPU-minutes."]}}